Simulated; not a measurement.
{"formula": "AlN", "space_group": "Fm-3m", "property": "Seebeck coefficient against doping and temperature", "of": {"carriers": "electrons"}, "method": {"name": "Boltzmann equation at a constant relaxation time, on r²SCAN's bands with spin–orbit coupling", "program": "The DFT code and BoltzTraP2 26.3.1"}, "notes": ["BoltzTraP2 interpolated the bands from 210 k-points that symmetry leaves distinct, and misses further points near the edges by about 1 meV.", "Each mass is that of one parabolic band with as many electrons and the same conductivity or Seebeck coefficient.", "While one sign of carrier conducts, the coefficient depends on how the relaxation time changes with energy, and not on its length. The second set of values has scattering in proportion to the density of states, which in doped crystals missed measurements by more, nearly always falling short, and sometimes had the wrong sign.", "Doping only moves the Fermi level in the static crystal's bands, which is crude at 10²¹ per cm³. Phonon drag and polarons are left out, and whether the crystal can be so doped or so heated isn't calculated.", "The remaining notes are on the crystal's structure and ground state.", "A real form can lie above another if it is made at high pressure or temperature. DFT can also misrank two forms, as r²SCAN puts rutile above anatase, and hcp Co above bcc.", "The gap in r²SCAN is typically 20 to 30% too narrow, by our tests."], "caution": "Some of these results are doubtful; see the notes after them.", "values": {"net_doping_per_cm3": [1e+18, 1e+19, 1e+20, 1e+21], "seebeck_coefficient_microvolt_per_K": {"300 K": [-474, -280, -112, -34], "600 K": [-570, -373, -188, -68], "900 K": [-632, -434, -244, -102]}, "seebeck_coefficient_with_scattering_by_density_of_states_microvolt_per_K": {"300 K": [-421, -229, -74, -17], "600 K": [-513, -317, -137, -33], "900 K": [-569, -371, -183, -52]}, "conductivity_over_relaxation_time_1e18_per_ohm_m_s": {"300 K": [0.067, 0.67, 6.4, 55], "600 K": [0.063, 0.63, 6.1, 55], "900 K": [0.061, 0.6, 5.9, 55]}, "fermi_level_above_the_conduction_band_bottom_eV": {"300 K": [-0.08, -0.01, 0.08, 0.35], "600 K": [-0.21, -0.09, 0.05, 0.35], "900 K": [-0.37, -0.19, 0.01, 0.33]}, "conductivity_mass_in_electron_masses": {"300 K": [0.42, 0.42, 0.44, 0.51], "600 K": [0.45, 0.45, 0.46, 0.51], "900 K": [0.47, 0.47, 0.47, 0.51]}, "seebeck_mass_in_electron_masses": {"300 K": [0.86, 0.86, 0.89, 1.1], "600 K": [0.91, 0.91, 0.93, 1.2], "900 K": [0.97, 0.97, 1.0, 1.2]}, "highest_power_factor_over_relaxation_time_1e10_W_per_m_K2_s": {"300 K": 8.0, "600 K": 26, "900 K": 58}, "doping_at_that_power_factor_per_cm3": {"300 K": 8e+19, "600 K": 1e+21, "900 K": 1e+21}, "seebeck_coefficient_at_that_power_factor_microvolt_per_K": {"300 K": -128, "600 K": -68, "900 K": -102}, "with_a_coefficient_of_at_least_100_microvolt_per_K": {"highest_power_factor_over_relaxation_time_1e10_W_per_m_K2_s": {"600 K": 25}, "doping_at_that_power_factor_per_cm3": {"600 K": 4e+20}, "seebeck_coefficient_at_that_power_factor_microvolt_per_K": {"600 K": -100}}, "gap_of_these_bands_eV": 5.51}, "structure": {"cell": {"a": 4.038}, "sites": [["Al", "4a", 0, 0, 0], ["N", "4b", 0.5, 0.5, 0.5]], "relaxed_in": "r²SCAN", "starting_structure": "a calculated one from the Materials Project"}, "ground_state": {"method": "r²SCAN", "program": "dft", "energy_above_hull_meV_per_atom": 169, "magnetic_order": "none"}, "notes_on_the_results": {"notes": ["The bands have a gap of 5.51 eV, against a gap of 5.52 eV without spin–orbit coupling.", "Within 0.3 eV of their bottom, the conduction bands have minima at X (3 valleys). Valleys with a barrier of under 15 meV between them count as one.", "The highest power factor is sought among the dopings of 10¹⁷ to 10²¹ per cm³ that give the coefficient the carriers' own sign, and leave the Fermi level within 0.5 eV of the gap. At 600 and 900 K it is still rising at one of those limits. At 600 K its coefficient is under 100 μV/K in size, so the carriers' own conduction of heat would leave a poor thermoelectric.", "The remaining notes are on the crystal's structure and ground state.", "The crystal lies 169 meV per atom above another structure of this formula, a measured one (COD 9008860) in space group P6_3mc."], "on_the_method": {"known_error": "In our only tests with gaps over 1 eV in r²SCAN, on three oxides and TiCoSb, whose gaps reach 2.2 eV, it fell short of all 14 measured coefficients, typically by a third."}}, "run_times": {"this_property": ["r²SCAN+SOC single point with band energies, 3 runs (2 atoms, 8×8×8 k-mesh): from 4 s (bands at 60 k-points) to 6 s (bands at 106 k-points) on 4 vCPUs (AMD EPYC), summing to 15 s.", "BoltzTraP2, band interpolation and Boltzmann transport (2 atoms, 5 bands, 210 irreducible k-points): 11 s on 4 vCPUs (AMD EPYC).", "BoltzTraP2, band interpolation and search for valleys (2 atoms, 5 bands, 210 irreducible k-points): 7 s on 4 vCPUs (AMD EPYC).", "Together these used 2.2 vCPU-minutes."]}}